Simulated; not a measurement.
{"guest": "S", "face": "TiN(100)", "about": "S on the face and between the atoms under it. That bears on whether it gathers at the face of a growing film of TiN, or is buried in it.", "coverage": "1 S atom in the cell, or 1.4 on each nm²", "method": "Plane-wave PAW DFT in VASP 6.6.1, with its usual datasets at 450 eV. rev-vdW-DF2 made the structures, from the proposals of the learned potential PET-MAD. RPBE, BEEF-vdW and r²SCAN+rVV10 are single points on those, with all lengths scaled to each one's own lattice. The face is an ideal one, in a small cell with no other defect, and energies are electronic unless they say otherwise. The slab is Ti48N48, 10.6 Å thick with its lowest 32 atoms held, in a cell of 0.72 nm² by 24.1 Å. Its k-mesh is 3×3 for structures and 4×4 shifted for energies, which are extrapolated from a Gaussian smearing of 0.2 eV, and have a dipole correction. The slab's runs have no spin, and each state was tested for a magnet from one start in rev-vdW-DF2. Against rev-vdW-DF2's, lengths are +1.1% in RPBE, +0.6% in BEEF-vdW, +0.0% in r²SCAN+rVV10. A depth is measured from the surface that a ball of radius 4 Å traces as it rolls over the film's nuclei. An atom is on the face where that is negative, shallow down to 2.15 Å, and deep from there to 4.3 Å.", "search": "PET-MAD relaxed 46 starts of the atom, on the face and under it, and found 7 minima that leave the other atoms on their sites. DFT relaxed the lowest few of each zone, and also started in up to three shallow holes where PET-MAD has no minimum. A zone's state is the lowest that ended there. Any structure in which whole planes of the film had slid was set aside, even if lower, since these values are for the unfaulted film. PET-MAD then tried 27 bands between near minima, and 48 pushes of the atom. A top is the highest saddle that DFT converged on the lowest route that was found between two states, and was followed down on both sides. A route may begin at any site on the face whose depth is less than −0.8 Å, since moves along the face are taken to be easier. A lower state or route may exist, and a hop this near the face needn't have the bulk's barrier. Last, as a test, each buried state with a film atom over 0.6 Å off its clean site was shaken at random, by about 0.08 Å an atom, and relaxed again. One such shake can miss an unstable state.", "known_errors": ["Our check against measurements, mostly quoted ones, had only lone atoms in pure metals, with no halogen and only two on a lattice site. It added the interstitials' zero-point energies. For the deepest H's energy against the enthalpy of solution in the bulk, in 14 cases (H), rev-vdW-DF2 was off by a mean 0.11 eV (24% of their mean size), and by 21% in the changes between them, which met our mark. The first figure is 42% in RPBE, 52% in BEEF-vdW and 23% in r²SCAN+rVV10. For the face's state against the deepest, beside the enthalpy of segregation, in 15 cases (C, S, Si and H), rev-vdW-DF2 was off by a mean 0.29 eV (23% of their mean size), and by 56% in the changes between them, which missed our mark. The first figure is 25% in RPBE, 25% in BEEF-vdW and 30% in r²SCAN+rVV10. Those on a lattice site were off by 0.70 eV (50%) and 0.75 eV (79%), against measurements that we had marked beforehand as weak.", "For the barriers against measured ones, most of which are of diffusion in the bulk and were set beside the inner hop's, in 15 cases (C, H, N and O), rev-vdW-DF2 was off by a mean 0.24 eV (18% of their mean size), and by 34% in the changes between them, which missed our mark. The first figure is 17% in RPBE, 19% in BEEF-vdW and 19% in r²SCAN+rVV10.", "In random samples, the differences between a case's states and tops moved by a mean 0.01 eV (1% of their mean size) and at most 0.10 eV, in 174 cases, with two more k-points each way in rev-vdW-DF2. Lone atoms' formation energies then moved by a mean 0.01 eV (1% of their mean size) and at most 0.14 eV, in 171 cases. The Bader charges' grid wasn't tested.", "Our DFT code, a second code with its own datasets, differed on the energies between states and tops by a mean 0.02 eV (1% of their mean size) and at most 0.14 eV, in 122 cases, and in r²SCAN+rVV10 by a mean 0.02 eV (1% of their mean size) and at most 0.15 eV, in 122 cases. It didn't repeat the formation energies.", "On lattice sites, a larger slab moved those differences in rev-vdW-DF2 by a mean 0.11 eV (13% of their mean size) and at most 0.53 eV, in 18 cases, and the formation energies by a mean 0.09 eV (5% of their mean size) and at most 0.59 eV, in 20 cases.", "Between the atoms, a larger slab moved those differences in rev-vdW-DF2 by a mean 0.08 eV (4% of their mean size) and at most 0.37 eV, in 9 cases, and the formation energies by a mean 0.05 eV (4% of their mean size) and at most 0.20 eV, in 9 cases.", "With three times the starts, on the same potential, 1 of 119 states and 1 of 15 tops were new or over 0.05 eV lower."], "states": {"on the face": {"formation_energy_eV": {"from": "H2S less H2, in the gas", "rev-vdW-DF2": -0.61, "RPBE": -0.38, "BEEF-vdW": -0.66, "r²SCAN+rVV10": -0.87, "range": "0.49 eV, 78% of their mean size", "signs": "agree"}, "in_rev-vdW-DF2": {"depth_Å": -2.14, "height_over_the_clean_face's_outermost_atoms_Å": 2.55, "nearest_neighbours_Å": {"Ti": [2.14]}, "bader_charge_e": -0.79, "largest_move_of_a_film_atom_Å": 0.57, "strain_energy_of_the_film_without_its_guests_on_the_structures_mesh_eV": 1.55, "wavenumbers_cm-1": "86 91 396", "it_and_its_neighbours_Å": "S 0.00 0.00 2.55; Ti 0.00 0.00 0.40"}}, "shallow": "No minimum was found that leaves the other atoms on their sites. DFT's starts there ended 2 with one of the film's atoms moved by over 1.5 Å.", "deep": {"formation_energy_eV": {"from": "H2S less H2, in the gas", "rev-vdW-DF2": 8.73, "RPBE": 8.84, "BEEF-vdW": 8.63, "r²SCAN+rVV10": 9.08, "range": "0.45 eV, 5% of their mean size", "signs": "agree"}, "energy_over_that_on_the_face_eV": {"rev-vdW-DF2": 9.35, "RPBE": 9.22, "BEEF-vdW": 9.29, "r²SCAN+rVV10": 9.95, "range": "0.73 eV, 8% of their mean size", "signs": "agree"}, "in_rev-vdW-DF2": {"depth_Å": 4.08, "height_over_the_clean_face's_outermost_atoms_Å": -4.03, "nearest_neighbours_Å": {"N": [1.66], "Ti": [2.21, 2.21, 2.23, 2.4, 2.4, 2.51]}, "bader_charge_e": -0.49, "largest_move_of_a_film_atom_Å": 1.4, "strain_energy_of_the_film_without_its_guests_on_the_structures_mesh_eV": 6.3, "wavenumbers_cm-1": "382 420 494", "it_and_its_neighbours_Å": "S 0.00 0.00 -4.03; N 0.93 0.93 -5.04; Ti -2.21 0.12 -4.15; Ti 0.12 -2.21 -4.15; Ti 0.16 0.16 -1.81; Ti 0.08 2.40 -4.06; Ti 2.40 0.08 -4.06; Ti 0.04 0.04 -6.53"}}}, "barriers": {"from the face to the deep state": "Unknown, which doesn't show that it's high. The search hadn't ended after 44 DFT calculations."}, "doubts": ["Some of these results are doubtful; see the notes after them."], "notes_on_the_results": {"doubts": ["The deep state has one of the film's atoms 1.4 Å off its site, so its energy includes that rearrangement.", "The deep state isn't the lowest that was found. A structure with one of the film's atoms moved by over 1.5 Å lies 1.19 eV lower, in rev-vdW-DF2 on the structures' mesh, and such structures weren't sought for themselves."]}, "run_times": ["rev-vdW-DF2 single points on a crystal at several volumes in VASP (2 atoms): 486 s on 16 vCPUs (AMD EPYC).", "RPBE single points on a crystal at several volumes in VASP (2 atoms): 38 s on 16 vCPUs (AMD EPYC).", "BEEF-vdW single points on a crystal at several volumes in VASP (2 atoms): 399 s on 16 vCPUs (AMD EPYC).", "r²SCAN+rVV10 single points on a crystal at several volumes in VASP (2 atoms): 128 s on 16 vCPUs (AMD EPYC).", "a search with the learned potential PET-MAD, 3 runs (96 to 97 atoms): 50 to 137 s each on 16 vCPUs (AMD EPYC, Intel Xeon).", "rev-vdW-DF2 relaxation of a slab in VASP, with the learned potential PET-MAD choosing the steps, 10 runs (96 to 97 atoms): 1,321 to 8,231 s each on 16 vCPUs (AMD EPYC, Intel Xeon).", "rev-vdW-DF2 single point on a slab in VASP, with Bader's charges by critic2, 4 runs (96 to 97 atoms): 1,274 to 2,061 s each on 16 vCPUs (AMD EPYC).", "RPBE, BEEF-vdW and r²SCAN+rVV10 single points on a slab in VASP, 3 runs (96 to 97 atoms): 5,153 to 6,830 s each on 16 vCPUs (AMD EPYC).", "rev-vdW-DF2 test for spin in VASP (96 atoms): 16,120 s on 16 vCPUs (AMD EPYC).", "rev-vdW-DF2 test for spin, force constants of a guest, and single point without it in VASP, 2 runs (97 atoms): 17,721 to 23,191 s each on 16 vCPUs (AMD EPYC).", "a search with the learned potential PET-MAD, with no result as it stopped with an error, 2 runs: 1,636 to 1,751 s each on 16 vCPUs (AMD EPYC).", "a search with the learned potential PET-MAD (97 atoms): 4,298 s on 32 vCPUs (AMD EPYC).", "rev-vdW-DF2 search for a saddle in VASP, with the learned potential PET-MAD choosing the steps, 3 runs (97 atoms): 3,049 to 3,662 s each on 16 vCPUs (AMD EPYC).", "rev-vdW-DF2 band between two minima in VASP, with the learned potential PET-MAD choosing the steps (97 atoms): 29,444 s on 32 vCPUs (AMD EPYC).", "rev-vdW-DF2 relaxation of a molecule, and its single points in four functionals, in VASP, 2 runs (2 to 3 atoms): 132 to 206 s each on 16 vCPUs (AMD EPYC)."]}